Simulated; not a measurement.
{"formula": "EuGdH4", "space_group": "P4/mmm", "property": "Bader charges", "method": {"name": "r²SCAN, with Bader's analysis of the density", "program": "our DFT code", "known_error": "In our tests on over 100 crystals, our DFT code's and VASP's mean charges of an element differed by 0.01 e in the median, and by about 0.3 e at most, in perchlorates, where our DFT code's match a calculation with all the electrons."}, "notes": ["A Bader charge is not an oxidation state: in a salt it's usually smaller, and in an alloy it also counts how the atoms share the space.", "Our own script averages the atoms' charges, and gives any maximum of the density on a bond between two like atoms of a non-metal or metalloid to those atoms.", "Electrons between the atoms, as in an electride, count as an atom's unless the density has a maximum there.", "The remaining notes are on the crystal's structure and ground state.", "r²SCAN puts Eu's filled 4f levels too high, which narrows the gap of a compound of divalent Eu or closes it, and its volume can be 5% too small.", "r²SCAN can choose the wrong magnetic order in a metal."], "structure": {"cell": {"a": 3.827, "c": 5.48}, "sites": [["Eu", "1a", 0, 0, 0], ["Gd", "1d", 0.5, 0.5, 0.5], ["H", "4i", 0, 0.5, 0.2672]], "relaxed_in": "r²SCAN", "starting_structure": "a calculated one, made by putting other elements into a structure from the Materials Project or the Crystallography Open Database and relaxing it with the learned potential PET-OMat"}, "values": {"mean_charges_e": {"Eu": 1.4, "Gd": 1.69, "H": -0.77}, "mean_basin_volumes_Å3": {"Eu": 20.3, "Gd": 18.8, "H": 10.3}}, "ground_state": {"method": "r²SCAN", "program": "our DFT code", "energy_above_hull_meV_per_atom": 18, "magnetic_order": "ferromagnetic"}, "run_times": {"this_property": ["Our DFT code, r²SCAN single point with Bader charges (6 atoms, 2,048 k-points, spin-polarised): 86 s on 4 vCPUs (Intel Xeon)."]}}